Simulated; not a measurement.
{"formula": "MnCr3O8", "space_group": "Cmc2_1", "property": "relaxed structure and formation energy", "method": {"name": "r²SCAN+U (U = 1.7 eV on Mn and 1 eV on Cr)", "program": "dft", "known_error": "On oxides and halides with a U in our tests, it missed measured formation enthalpies by 0.03 eV per atom and volumes by 1% on average. Its competing phases and elements may have used any of our builds. Put on one zero, their energies agreed within 0.13 meV per atom in nine of ten, but about one magnetic run in fifty ended in another state."}, "notes": ["A learned potential took the relaxation's first steps, and DFT finished it. No distortion of lower symmetry was looked for, except any that an order of spins or orbitals brings, so the crystal may be unstable against one.", "The hull is built from a list of measured and predicted phases of these elements, in the same method. Most of those were relaxed by a learned potential and then loosely by DFT, which in a few left the potential's cell as it was.", "The energies of the metals with a U, and of O₂, F₂ and Cl₂, each have a shift that is fitted to measured formation enthalpies.", "A label such as Cr1 counts that element's sites, in the structure's order.", "The formation energy is relative to Mn's fitted energy, Cr's fitted energy and O₂'s fitted energy.", "In our tests on oxides, the gap in r²SCAN with a U missed measured ones by 0.5 eV on average, and was about as often too wide as too narrow.", "r²SCAN+U can choose the wrong magnetic order, or give one to a crystal that really has none."], "caution": "Some of these results are doubtful; see the notes after them.", "structure": {"cell": {"a": 5.772, "b": 9.921, "c": 8.716}, "sites": [["Mn", "4a", 0, 0.1599, 0], ["Cr", "4a", 0, 0.3285, 0.2609], ["Cr", "8b", 0.2486, 0.4166, 0.7821], ["O", "4a", 0, 0.0246, 0.1482], ["O", "4a", 0, 0.1753, 0.386], ["O", "4a", 0, 0.3227, 0.8715], ["O", "4a", 0, 0.4968, 0.1739], ["O", "8b", 0.2143, 0.2362, 0.1372], ["O", "8b", 0.2421, 0.0785, 0.8789]], "relaxed_in": "r²SCAN+U (U = 1.7 eV on Mn and 1 eV on Cr)", "before_relaxation": {"source": "a calculated one from the Materials Project", "space_group": "Cmc2_1", "cell": {"a": 5.889, "b": 10.08, "c": 8.885}, "sites": [["Mn", "4a", 0, 0.1631, 0], ["Cr", "4a", 0, 0.3285, 0.2648], ["Cr", "8b", 0.2492, 0.4184, 0.7811], ["O", "4a", 0, 0.0248, 0.1466], ["O", "4a", 0, 0.1727, 0.3853], ["O", "4a", 0, 0.327, 0.8735], ["O", "4a", 0, 0.495, 0.1727], ["O", "8b", 0.2142, 0.2359, 0.1402], ["O", "8b", 0.2422, 0.0806, 0.8786]]}}, "values": {"formation_energy_eV_per_atom": -1.896, "energy_above_hull_meV_per_atom": 121, "band_gap_eV": 0.48, "gap_is_direct": false, "least_direct_gap_eV": 0.63, "density_g_per_cm3": 4.51, "volume_Å3_per_atom": 10.4, "magnetic_order": "ferromagnetic", "kind_of_order_is_decided_in_this_method": true, "net_moment_μB_per_formula_unit": 9.0, "dimensions_of_bonding": 3, "is_polar": true, "nearest_neighbours_Å": {"Cr–O": 1.81, "Mn–O": 1.86}, "neighbours": {"Mn": "6 O at 1.86 to 1.97 Å [MnO₆ octahedron, angles 81 to 94°]", "Cr1 and Cr2": "6 O at 1.81 to 2.03 Å [CrO₆ octahedron, uneven bonds, angles 77 to 106°]", "O1, O3, O5 and O6": "1 Mn at 1.86 to 1.97 Å and 2 Cr at 1.81 to 2.03 Å", "O2 and O4": "3 Cr at 1.83 to 1.94 Å"}, "shortest_distances_of_other_pairs_Å": {"Mn–Cr": 2.82, "Cr–Cr": 2.84}, "lowest_mixture_of_other_formulas": [{"formula": "CrO2", "space_group": "P4_2/mnm", "share_of_atoms": 0.75, "formation_energy_eV_per_atom": -2.077, "structure_is_from": "the Materials Project"}, {"formula": "MnO2", "space_group": "P4_2/mnm", "share_of_atoms": 0.25, "formation_energy_eV_per_atom": -1.836, "structure_is_from": "the Materials Project"}], "energy_above_that_mixture_meV_per_atom": 121}, "notes_on_the_results": {"notes": ["Through its 6 O, Mn shares edges with 3 Cr, and corners with 6 Cr. Through its 6 O, each Cr shares edges with 1 Mn and 4 Cr, and corners with 2 Mn.", "No other structure of this formula was found to lie lower.", "Occupations of the d shells' natural orbitals, out of 1 for each spin, with U = 1 eV on Cr and 1.7 eV on Mn: Mn, majority 0.99 × 2, 0.98, 0.55, 0.52 and minority 0.31, 0.30, 0.12, 0.10, 0.09; Cr1, majority 0.95 × 2, 0.49, 0.41, 0.39 and minority 0.32, 0.30, 0.18, 0.13, 0.11; Cr2, majority 0.96, 0.95, 0.48, 0.43, 0.38 and minority 0.31, 0.30, 0.18, 0.12 × 2.", "The electrons with a U may settle in several states, and this is the lowest that a search found in this cell.", "The band gap is indirect, from the zone-boundary point k = (0, 1, 0) to a point near k = (0.17, 0, 0). Both edges of the gap belong to the majority spin. The least direct gap within one spin lies at a point near k = (0.5, 0.3, 0). Here k is in the reciprocal axes of the conventional cell."]}, "run_times": {"relaxation_and_ground_state": ["The learned potential PET-OMat, first guess at the structure, which DFT may not use (24 atoms): 11 s on 4 vCPUs (AMD EPYC).", "r²SCAN+U single point, 22 runs (24 atoms): from 19 s (48 k-points, light settings) to 1.9 min (48 k-points, spin-polarised) on 4 vCPUs, summing to 20 min.", "r²SCAN+U single point, 20 runs (spin-polarised): from 12 s (24 atoms, 48 k-points, light settings) to 32 s (48 atoms, 54 k-points, light settings) on 16 vCPUs (AMD EPYC), summing to 6.2 min.", "r²SCAN+U search for the lowest filling of the orbitals, 2 runs (24 atoms, 16 k-points, spin-polarised, light settings): 28 s to 2.5 min each on 4 vCPUs.", "r²SCAN+U relaxation, 5 runs (spin-polarised): from 34 s (24 atoms, 180 k-points, 2 steps) to 93 s (48 atoms, 54 k-points, 9 steps) on 16 vCPUs (AMD EPYC), summing to 4.9 min.", "r²SCAN+U single point with band energies, 2 runs (24 atoms, 180 k-points, spin-polarised): 31 s (bands at 27 k-points) and 51 s (bands at 109 k-points) on 16 vCPUs (AMD EPYC).", "Together these used 4.9 vCPU-hours."]}}